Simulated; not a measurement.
{"formula": "PtAu4", "space_group": "Cmmm", "property": "optical response and colour of a metal", "method": {"name": "r²SCAN", "program": "dft", "known_error": "In our tests on 21 metals, its reflectance near 633 nm missed the measured one by 4 percentage points in the median, but by 19 to 28 in copper, TiN and AuAl₂, and in an earlier test by 38 in VN."}, "notes": ["The spectrum is that of independent particles, without local fields or spin–orbit coupling. The free electrons' damping isn't calculated, but taken as 0.1 eV. The transitions between bands are smeared by 0.1 eV, and their lifetimes, which would smooth peaks and dips, are left out.", "A reflectance is a flat surface's at normal incidence, and the colour is that of its mirror reflection in daylight. They and ε are means over polarisations. The film is free-standing and has that mean ε, and the sunlight is AM1.5G. The sphere is far smaller than the wavelength, and a value for a range is a mean over photon energy.", "r²SCAN puts the filled d bands of Au too high, so any transitions from them begin too low, in a true metal by some tenths of an eV.", "The lowest plasmon is taken as the first energy at which ε₁ rises through zero with an ε₂ under 2, or under 5 if that zero is sharp.", "The remaining notes are on the crystal's structure and ground state.", "Another structure of this formula, one from Alexandria in space group I4/m, lies 43 meV per atom below the crystal."], "values": {"unscreened_plasma_energy_of_free_electrons_eV": 6.85, "least_unscreened_plasma_energy_over_polarisations_eV": 6.43, "polarisation_of_plasmon_and_onset": "along c", "lowest_plasmon_eV": null, "interband_onset_eV": null, "reflectance_percent": {"450 nm": 52, "550 nm": 57, "633 nm": 61, "650 nm": 62}, "permittivity_at_633_nm": {"ε1": -7.2, "ε2": 14}, "interband_ε2": {"0.5 eV": 57, "0.75 eV": 32, "1 eV": 21, "1.25 eV": 16, "1.5 eV": 14, "2 eV": 13, "3 eV": 9.5, "5 eV": 6.2}, "plasmonic_quality_−ε1/ε2_at_633_nm": 0.53, "colour_CIELAB": {"L*": 80, "a*": 1, "b*": 5, "C*": 5}, "sunlight_absorbed_by_an_opaque_piece_percent": 32, "daylight_through_a_10_nm_film_percent": 31, "width_of_hyperbolic_range_eV": 0.0, "absorption_of_a_small_sphere_in_water_um2_per_um3": {"400 to 700 nm": 22, "700 to 1350 nm": 4.8}, "mean_interband_ε2_from_800_to_2500_nm": 25}, "structure": {"cell": {"a": 4.017, "b": 15.483, "c": 2.819}, "sites": [["Pt", "2a", 0, 0, 0], ["Au", "4i", 0, 0.1895, 0], ["Au", "4j", 0, 0.4051, 0.5]], "relaxed_in": "r²SCAN", "starting_structure": "a calculated one from the Alexandria database"}, "ground_state": {"method": "r²SCAN", "program": "dft", "energy_above_hull_meV_per_atom": 66, "magnetic_order": "none"}, "notes_on_the_results": {"notes": ["The free electrons' plasma energy is 6.85 eV (6.6 along a, 6.4 along b and 7.4 along c). The plasmon is given for light polarised along c, where the crystal conducts best. That polarisation's ε₁ first rises through zero at 4.33 eV, but with an ε₂ of 6.2 that is too damped to count as a plasmon. That polarisation has no plasmon up to 24 eV.", "For light polarised along c, the ε₂ of the transitions between bands is already over 1 at 0.3 eV, the lowest energy that is looked at, so no onset is given.", "At 633 nm, depending on the polarisation, it reflects 64% along a, 55% along b and 65% along c, a contrast of 10 points.", "The absorption of a small sphere of it in water has no strong, clear peak between 0.5 and 5 eV, but rises to 66 μm² per μm³ by 5 eV. The sphere's plasmon needs ε₁ near −3.5 and a small ε₂.", "From 6.71 eV to 8 eV, the highest that is looked at, ε₁ is negative for one polarisation and positive for another, and that is the widest of several such stretches. But to count as hyperbolic it has to be larger in size than ε₂ in both, and no such range is 0.05 eV wide. Within that stretch it comes nearest at 7.99 eV, where ε is −0.04 + 4.5i along a, 0.37 + 3.7i along b and −0.25 + 4.2i along c."]}, "run_times": {"this_property": ["r²SCAN single point with independent-particle optics (5 atoms, 704 k-points, 352-point k-mesh for the optics, 82 bands, k·p interpolation between the k-points): 43 s on 4 vCPUs (AMD EPYC)."]}}